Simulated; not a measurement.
{"material": "amorphous SiO₂/largely crystalline HfO₂ with an oxide layer of 50% Tc and 50% Y, at 3.6×10¹⁴ cations/cm²", "family": "thinner and thicker dipole layers between amorphous silica and largely crystalline hafnia", "design": {"dopant": "Tc", "codopant": "Y", "share": 50, "cations": 4}, "added_cations_1e14_per_cm2": {"Tc": 1.81, "Y": 1.81}, "method": "Learned potentials made this structure. NEP89 quenched the two films, and PET-MAD relaxed them, and then, with every mass set to 25 u, melted the middle of the stack at 5000 K, held it at 3200 K for 4.5 ps, cooled it to 1400 K in 9 ps and then to 100 K, and relaxed it. r²SCAN at 500 eV (PAW, Γ point, dipole correction) then relaxed it for up to 12 steps, towards 0.12 eV/Å. Atoms tagged 0 stayed where the potentials put them, and those tagged 2 moved as one body. The undoped stacks' and crystalline oxides' values were calculated beforehand in the DFT code, with the same PAW files. A threshold shift is the vacuum step of a blank, which is the same stack with a layer of HfO₂, less this stack's. In trials with Tc alone, at eight cations a cell, no chain of bonds joined the silica to the hafnia in 8 of 11 cells. The shift of such a cell is that of two separate faces with the oxide between them, and not of a bonded gate stack. The blank's layer has as many cations as this one. What HSE06 adds to the blank is taken from a blank with eight. No cell was tested for whether bonds still join the silica to the hafnia.", "check_against_measurements": "At this dose the method failed its check. With La, Al and Y, mean shifts from the blank were 0.165 V off, where predicting no shift gives 0.166, though the three came out in the measured order. From the stack with no layer, which wasn't the check's zero, they were 0.05 V off. The measured values were interpolated or scaled from other doses, and the other elements and quantities are unchecked at this one. No measured shift was compared for Tc. Measured with Y alone, in other stacks: −0.14 V for 0.1 nm of its oxide, and −0.22 V for 0.7 nm (Zheng et al., IEEE Transactions on Electron Devices, 2022).", "limits": "There is no silicon channel, gate metal or fixed charge, and the layer was put at the interface by hand. The potentials have no explicit long-range electrostatics. PET-MAD's energies favour large dipoles more than r²SCAN's do, so it probably exaggerates differences between layers. The slab's free faces can set its gap. The melt's height is fixed by an assumed volume for each oxide, which the added thickness mostly repeats.", "note": "This is one small glass. Its step scatters from glass to glass by 0.6 to 1.2 V, depending on the layer, so only the mean of many is a prediction. A state's shares are as the DFT code divides it among the atoms, and another division would give other shares.", "zero_of_the_shifts": "The blank only adds HfO₂ to HfO₂, which should shift nothing, yet its vacuum step lies 0.21 ± 0.05 V from that of the stack with no layer, for an unknown cause. So the zero of these shifts is unsure by about that much, and those from the blank were mostly more negative than the measured ones.", "threshold_shift_of_all_cells_V": {"mean": -0.266, "standard_error": 0.083, "cells": 114, "mean_from_the_stack_with_no_layer": -0.044}, "r2SCAN": {"vacuum_step_hafnia_less_silica_eV": -1.683, "slab_gap_eV": 0.957, "highest_filled_state_shares": {"Si": 0.0, "O": 0.95, "Hf": 0.05, "Tc": 0.0, "Y": 0.0}, "lowest_empty_state_shares": {"Si": 0.01, "O": 0.47, "Hf": 0.01, "Tc": 0.5, "Y": 0.0}, "threshold_shift_V": 0.521, "largest_force_left_eV_per_angstrom": 0.086, "dopants": {"Tc": {"effective_coordination_number": 3.91, "oxygen_bond_angstrom": 1.734, "share_of_its_oxygens_on_Si": 0.22, "share_of_its_oxygens_on_Hf": 0.22}, "Y": {"effective_coordination_number": 5.2, "oxygen_bond_angstrom": 2.237, "share_of_its_oxygens_on_Si": 0.36, "share_of_its_oxygens_on_Hf": 0.45}}, "Si_O_Si_bridges": 41, "oxygens_on_one_Si": 14, "O_O_bonds": 0}, "structure_from_the_learned_potentials": {"cell_angstrom": [10.5, 10.5, 29.0], "elements": "Si Si O O Si O O Si O Si Si Si O O O O Si Si O O O O Si O O O O O Si O Si O O O O O Si O Si O Si O O O O O O O O O Si O Si Si Si Si O Si O O O O O Si Si O O O O O O Si O Hf O Hf O O O O O O O O O Hf O Hf Hf O O O O O O Hf Hf O Hf Hf O O O O O O Hf Hf O Hf Hf Hf O O Hf O Hf O O Hf O Hf O O Hf Hf O Hf O O O O O O Hf O O O O Hf O Hf O O O O Tc Y O Y O Tc O O O O O O", "tags": "01100001000110100010110101011010010101101011100000010111000111101101010122212111112121121221121211112112222111212221222222221211222111221122111111111111111111", "positions_angstrom": [[4.136, 7.156, 6.473], [7.367, 9.503, 11.906], [1.24, 3.379, 16.051], [8.192, 3.64, 8.791], [0.783, 10.255, 6.125], [3.46, 0.611, 9.157], [5.888, 6.121, 8.691], [3.994, 6.265, 11.782], [10.328, 5.417, 8.069], [1.398, 2.364, 6.618], [1.23, 7.497, 6.044], [4.46, 7.197, 14.607], [7.652, 7.942, 11.327], [1.045, 3.868, 6.194], [2.841, 2.791, 10.403], [9.166, 0.664, 8.99], [3.33, 0.616, 7.549], [4.938, 7.411, 9.088], [4.816, 6.598, 13.143], [4.761, 0.127, 7.01], [1.815, 8.452, 16.789], [1.327, 0.728, 16.399], [5.347, 4.935, 7.669], [5.732, 1.655, 12.782], [4.253, 4.158, 8.578], [10.044, 9.33, 17.987], [7.31, 9.97, 7.226], [1.317, 6.544, 10.007], [8.838, 6.883, 10.95], [4.71, 5.647, 6.353], [8.563, 3.736, 10.354], [0.608, 2.029, 7.999], [0.932, 1.259, 5.489], [1.05, 0.899, 10.367], [3.703, 7.352, 8.031], [4.35, 4.787, 11.206], [5.804, 9.42, 7.294], [5.41, 2.479, 10.266], [1.164, 7.173, 11.514], [8.168, 1.87, 6.844], [10.42, 1.664, 9.41], [9.794, 10.191, 6.721], [7.68, 2.81, 11.336], [6.879, 0.243, 10.879], [2.429, 6.407, 12.214], [0.265, 6.257, 5.6], [1.03, 7.616, 7.673], [5.348, 8.243, 6.226], [2.071, 10.156, 7.143], [5.714, 8.797, 8.798], [7.937, 3.423, 7.217], [10.015, 2.942, 10.332], [8.584, 0.428, 7.468], [2.753, 1.16, 10.524], [4.228, 3.589, 10.117], [9.319, 8.798, 16.504], [6.418, 3.913, 7.041], [10.377, 4.962, 6.507], [2.784, 7.264, 5.616], [4.42, 7.322, 10.613], [10.115, 6.818, 11.978], [4.088, 3.949, 16.645], [3.364, 6.207, 15.33], [0.256, 6.779, 8.838], [6.43, 1.76, 11.328], [8.435, 5.29, 10.809], [2.973, 2.084, 6.92], [9.414, 7.404, 9.494], [0.846, 8.879, 5.273], [1.274, 8.752, 11.604], [8.918, 4.305, 6.262], [3.476, 5.398, 16.708], [3.589, 0.33, 23.662], [10.209, 7.328, 22.199], [6.075, 2.078, 21.899], [8.425, 5.536, 19.466], [6.073, 5.578, 21.906], [4.771, 7.256, 20.158], [6.077, 9.412, 12.923], [7.503, 0.183, 19.277], [3.612, 8.63, 14.517], [2.053, 5.518, 17.591], [0.824, 9.076, 21.907], [9.743, 7.27, 16.65], [0.822, 5.579, 21.912], [0.615, 7.132, 18.168], [10.005, 2.144, 18.099], [2.296, 2.079, 23.291], [6.215, 0.366, 17.283], [8.838, 3.827, 23.668], [8.798, 2.084, 21.703], [2.384, 10.375, 19.297], [10.023, 0.356, 20.068], [3.551, 2.085, 21.707], [7.521, 7.524, 19.289], [10.209, 3.828, 22.196], [3.67, 1.912, 19.562], [9.889, 3.745, 20.076], [0.754, 3.828, 18.524], [0.762, 0.549, 18.424], [6.074, 9.077, 21.904], [10.012, 5.42, 18.225], [7.73, 9.061, 16.83], [3.55, 9.076, 21.71], [3.587, 3.828, 23.665], [8.796, 5.577, 21.711], [2.295, 5.577, 23.296], [3.842, 9.004, 19.574], [7.182, 5.576, 17.775], [8.656, 9.124, 19.64], [2.295, 9.076, 23.294], [4.742, 0.182, 13.611], [8.838, 0.331, 23.658], [8.836, 7.328, 23.669], [7.544, 9.076, 23.292], [4.503, 6.168, 17.805], [10.212, 0.328, 22.19], [6.396, 3.827, 23.717], [3.546, 5.577, 21.709], [7.546, 2.079, 23.288], [3.586, 7.327, 23.664], [4.962, 0.329, 22.193], [6.399, 0.33, 23.717], [1.146, 3.826, 23.723], [3.398, 5.73, 19.615], [7.544, 5.577, 23.294], [7.353, 2.04, 17.561], [8.47, 2.075, 19.416], [1.149, 0.329, 23.717], [1.146, 7.33, 23.727], [6.396, 7.328, 23.72], [0.485, 1.936, 13.842], [4.743, 0.275, 20.182], [10.192, 9.448, 15.309], [4.958, 3.828, 22.192], [8.798, 9.074, 21.709], [2.005, 2.205, 18.522], [2.334, 7.503, 19.328], [0.824, 2.08, 21.904], [4.959, 7.326, 22.193], [4.583, 3.809, 19.827], [6.298, 7.373, 17.477], [10.044, 7.386, 19.942], [1.967, 4.402, 19.928], [1.798, 10.232, 14.116], [5.487, 0.356, 15.46], [1.629, 8.74, 15.056], [5.915, 3.706, 17.87], [5.21, 9.083, 18.033], [0.328, 10.433, 12.392], [3.233, 0.541, 11.914], [1.582, 1.958, 15.167], [4.824, 1.626, 17.997], [3.18, 1.981, 14.591], [5.749, 7.296, 15.567], [1.088, 7.419, 14.239], [7.4, 3.783, 19.633], [8.793, 9.984, 12.47]]}, "structure_after_r2SCAN": {"cell_angstrom": [10.5, 10.5, 29.0], "elements": "Si Si O O Si O O Si O Si Si Si O O O O Si Si O O O O Si O O O O O Si O Si O O O O O Si O Si O Si O O O O O O O O O Si O Si Si Si Si O Si O O O O O Si Si O O O O O O Si O Hf O Hf O O O O O O O O O Hf O Hf Hf O O O O O O Hf Hf O Hf Hf O O O O O O Hf Hf O Hf Hf Hf O O Hf O Hf O O Hf O Hf O O Hf Hf O Hf O O O O O O Hf O O O O Hf O Hf O O O O Tc Y O Y O Tc O O O O O O", "tags": "01100001000110100010110101011010010101101011100000010111000111101101010122212111112121121221121211112112222111212221222222221211222111221122111111111111111111", "positions_angstrom": [[4.136, 7.156, 6.473], [7.357, 9.47, 11.837], [1.33, 3.33, 15.879], [8.192, 3.64, 8.791], [0.783, 10.255, 6.125], [3.46, 0.611, 9.157], [5.888, 6.121, 8.691], [4.022, 6.216, 11.732], [10.328, 5.417, 8.069], [1.398, 2.364, 6.618], [1.23, 7.497, 6.044], [4.613, 7.116, 14.504], [7.656, 7.909, 11.296], [1.045, 3.868, 6.194], [2.856, 2.774, 10.411], [9.166, 0.664, 8.99], [3.33, 0.616, 7.549], [4.938, 7.411, 9.088], [4.924, 6.54, 13.04], [4.761, 0.127, 7.01], [1.96, 8.403, 16.631], [1.473, 0.647, 16.244], [5.347, 4.935, 7.669], [5.791, 1.648, 12.723], [4.253, 4.158, 8.578], [10.209, 9.22, 17.802], [7.31, 9.97, 7.226], [1.318, 6.504, 10.0], [8.856, 6.863, 10.948], [4.71, 5.647, 6.353], [8.595, 3.728, 10.338], [0.608, 2.029, 7.999], [0.932, 1.259, 5.489], [1.05, 0.876, 10.367], [3.703, 7.352, 8.031], [4.388, 4.744, 11.182], [5.804, 9.42, 7.294], [5.439, 2.455, 10.211], [1.189, 7.119, 11.506], [8.168, 1.87, 6.844], [10.427, 1.654, 9.402], [9.794, 10.191, 6.721], [7.712, 2.79, 11.308], [6.904, 0.223, 10.811], [2.465, 6.351, 12.198], [0.265, 6.257, 5.6], [1.03, 7.616, 7.673], [5.348, 8.243, 6.226], [2.071, 10.156, 7.143], [5.714, 8.797, 8.798], [7.937, 3.423, 7.217], [10.045, 2.941, 10.318], [8.584, 0.428, 7.468], [2.748, 1.147, 10.513], [4.247, 3.554, 10.092], [9.477, 8.684, 16.337], [6.418, 3.913, 7.041], [10.377, 4.962, 6.507], [2.784, 7.264, 5.616], [4.399, 7.313, 10.596], [10.134, 6.795, 11.979], [4.228, 3.819, 16.434], [3.506, 6.138, 15.206], [0.256, 6.779, 8.838], [6.471, 1.742, 11.26], [8.467, 5.274, 10.807], [2.973, 2.084, 6.92], [9.431, 7.416, 9.506], [0.846, 8.879, 5.273], [1.315, 8.698, 11.617], [8.918, 4.305, 6.262], [3.614, 5.26, 16.543], [3.746, 0.192, 23.488], [10.366, 7.19, 22.025], [6.232, 1.941, 21.725], [8.567, 5.379, 19.311], [6.23, 5.44, 21.732], [4.933, 7.123, 19.969], [6.05, 9.37, 12.813], [7.661, 0.041, 19.122], [3.719, 8.541, 14.418], [2.184, 5.381, 17.39], [0.981, 8.938, 21.733], [9.93, 7.164, 16.466], [0.979, 5.441, 21.738], [0.757, 6.977, 18.016], [10.146, 2.004, 17.93], [2.453, 1.941, 23.117], [6.35, 0.238, 17.141], [8.995, 3.689, 23.494], [8.956, 1.946, 21.529], [2.553, 10.274, 19.138], [10.18, 0.217, 19.9], [3.708, 1.948, 21.533], [7.682, 7.391, 19.136], [10.366, 3.69, 22.022], [3.817, 1.76, 19.393], [10.014, 3.614, 19.895], [0.883, 3.703, 18.347], [0.916, 0.431, 18.282], [6.231, 8.939, 21.73], [10.138, 5.294, 18.054], [7.892, 8.939, 16.662], [3.707, 8.938, 21.536], [3.744, 3.69, 23.491], [8.953, 5.439, 21.537], [2.452, 5.439, 23.122], [3.991, 8.873, 19.416], [7.326, 5.442, 17.621], [8.819, 8.991, 19.474], [2.452, 8.939, 23.12], [4.781, 0.194, 13.509], [8.995, 0.193, 23.484], [8.993, 7.19, 23.495], [7.701, 8.939, 23.118], [4.651, 6.019, 17.635], [10.369, 0.191, 22.016], [6.554, 3.689, 23.543], [3.703, 5.439, 21.535], [7.703, 1.941, 23.114], [3.743, 7.189, 23.49], [5.119, 0.191, 22.019], [6.556, 0.192, 23.543], [1.303, 3.689, 23.549], [3.559, 5.578, 19.457], [7.701, 5.439, 23.12], [7.5, 1.901, 17.402], [8.61, 1.939, 19.25], [1.306, 0.191, 23.543], [1.303, 7.192, 23.553], [6.553, 7.191, 23.546], [0.543, 1.806, 13.738], [4.912, 0.136, 20.005], [10.359, 9.35, 15.137], [5.115, 3.69, 22.018], [8.955, 8.936, 21.535], [2.141, 2.092, 18.378], [2.499, 7.375, 19.109], [0.981, 1.942, 21.73], [5.116, 7.188, 22.019], [4.709, 3.685, 19.634], [6.433, 7.235, 17.368], [10.208, 7.268, 19.77], [2.071, 4.327, 19.743], [1.912, 10.13, 13.97], [5.57, 0.264, 15.343], [1.815, 8.653, 14.908], [6.06, 3.568, 17.681], [5.358, 8.956, 17.875], [0.29, 10.362, 12.343], [3.266, 0.519, 11.886], [1.677, 1.895, 15.034], [4.97, 1.513, 17.833], [3.275, 1.897, 14.448], [5.897, 7.239, 15.444], [1.216, 7.285, 14.204], [7.527, 3.637, 19.468], [8.763, 9.955, 12.446]]}, "run_times": ["melt and quench of 2 cells with the learned potential PET-MAD, 64 runs (158 atoms): 2,080 to 5,128 s each on 4 vCPUs (AMD EPYC, Intel Xeon).", "r²SCAN relaxation, 128 runs (158 atoms): 125 to 677 s each on 16 vCPUs (AMD EPYC, Intel Xeon).", "HSE06 single point, 3 runs (158 atoms): 720 to 1,061 s each on 16 vCPUs (AMD EPYC)."]}